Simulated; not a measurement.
{"formula": "Y4TiCo5", "space_group": "P4/mmm", "property": "relaxed structure and formation energy", "method": {"name": "r²SCAN", "program": "dft", "known_error": "On magnetic metals in our tests, it missed measured formation enthalpies by 0.08 eV per atom and volumes by 2% on average. Its competing phases and elements may have used any of our builds. Put on one zero, their energies agreed within 0.13 meV per atom in nine of ten, but about one magnetic run in fifty ended in another state."}, "notes": ["The hull is built from a list of measured and predicted phases of these elements, in the same method. Most of those were relaxed by a learned potential and then loosely by DFT, which in a few left the potential's cell as it was.", "In our tests the cohesive energies of 22 transition metals missed by 0.4 eV per atom on average, and a compound carries its elements' errors in proportion.", "The states at the Fermi level are averaged over about 0.1 eV.", "A label such as Y1 counts that element's sites, in the structure's order.", "The formation energy is relative to hcp Y (ferromagnetic in r²SCAN, unlike the real metal; the moments lower that metal by about 40 meV per Y atom), ω-Ti (lower in r²SCAN than its usual form) and ferromagnetic fcc Co (lower in r²SCAN than its usual form).", "Our list of phases has no other structure of this formula, so none was compared.", "r²SCAN puts the magnetic metals Cr, Fe and Co too low in energy beside many of their compounds, so one that has been made can seem unstable, most of all where that element is among its competing phases. In our tests, the formation energies of CoSb, Co₂P, Zr₂Co, HfCo₂, FeGe, FeSi and Cr₃Si lay about 0.1 to 0.2 eV per atom above measured ones, but those of Pt's alloys with Cr or Fe (CrPt₃, FePt, FePt₃ and Fe₃Pt) lay about as far below.", "r²SCAN can give a metal moments that are too large, or that the real one lacks, and can choose the wrong order."], "structure": {"cell": {"a": 3.29, "c": 16.686}, "sites": [["Y", "2g", 0, 0, 0.1919], ["Y", "2g", 0, 0, 0.3971], ["Ti", "1a", 0, 0, 0], ["Co", "1d", 0.5, 0.5, 0.5], ["Co", "2h", 0.5, 0.5, 0.0798], ["Co", "2h", 0.5, 0.5, 0.2931]], "relaxed_in": "r²SCAN", "before_relaxation": {"source": "a guess, made by putting other elements into a known structure and scaling its cell", "space_group": "P4/mmm", "cell": {"a": 3.242, "c": 16.418}, "sites": [["Y", "2g", 0, 0, 0.1971], ["Y", "2g", 0, 0, 0.3989], ["Ti", "1a", 0, 0, 0], ["Co", "1d", 0.5, 0.5, 0.5], ["Co", "2h", 0.5, 0.5, 0.0879], ["Co", "2h", 0.5, 0.5, 0.2962]]}}, "values": {"formation_energy_eV_per_atom": -0.103, "energy_above_hull_meV_per_atom": 71, "cohesive_energy_eV_per_atom": 4.58, "band_gap_eV": 0.0, "states_at_fermi_level_per_eV_per_atom": 0.47, "unenhanced_sommerfeld_coefficient_mJ_per_K2_per_mol_of_atoms": 1.12, "density_g_per_cm3": 6.42, "volume_Å3_per_atom": 18.06, "magnetic_order": "ferrimagnetic", "kind_of_order_is_decided_in_this_method": true, "net_moment_μB_per_formula_unit": 2.46, "dimensions_of_bonding": 3, "is_polar": false, "nearest_neighbours_Å": {"Co–Co": 2.66, "Ti–Co": 2.68, "Y–Co": 2.87}, "neighbours": {"Y1": "8 Co (4 at 2.87 and 4 at 2.98 Å), 1 Ti at 3.20 Å and 5 Y (4 at 3.29 and 1 at 3.42 Å)", "Y2": "8 Co (4 at 2.89 and 4 at 2.90 Å) and 6 Y (4 at 3.29, 1 at 3.42 and 1 at 3.43 Å)", "Ti": "8 Co at 2.68 Å, 2 Y at 3.20 Å and 4 Ti at 3.29 Å", "Co1": "8 Y at 2.89 Å and 4 Co at 3.29 Å", "Co2": "5 Co (1 at 2.66 and 4 at 3.29 Å), 4 Ti at 2.68 Å and 4 Y at 2.98 Å", "Co3": "8 Y (4 at 2.87 and 4 at 2.90 Å) and 4 Co at 3.29 Å"}, "lowest_mixture_of_other_formulas": [{"formula": "YCo", "space_group": "R-3m", "share_of_atoms": 0.8, "formation_energy_eV_per_atom": -0.116, "structure_is_from": "the Materials Project"}, {"formula": "TiCo", "space_group": "Pm-3m", "share_of_atoms": 0.2, "formation_energy_eV_per_atom": -0.408, "structure_is_from": "the Materials Project"}], "energy_above_that_mixture_meV_per_atom": 71}, "notes_on_the_results": {"notes": ["DFT reaches this structure both by itself and after a learned potential has taken the relaxation's first steps. No distortion of lower symmetry was looked for, except any that an order of spins or orbitals brings, so the crystal may be unstable against one."]}, "run_times": {"relaxation_and_ground_state": ["The learned potential PET-OMat, first guess at the structure, which DFT may not use (10 atoms): 13 s on 4 vCPUs (AMD EPYC).", "r²SCAN single point, 3 runs (10 atoms, spin-polarised): from 23 s (50 k-points) to 63 s (288 k-points, light settings) on 4 vCPUs (AMD EPYC), summing to 1.9 min.", "r²SCAN single point, 4 runs (20 atoms, 144 k-points, spin-polarised, light settings): 2.5 to 4.2 min each on 16 vCPUs (AMD EPYC), summing to 14 min.", "r²SCAN relaxation, 3 runs (spin-polarised): from 18 s (10 atoms, 256 k-points, 6 steps) to 54 s (10 atoms, 256 k-points, 5 steps) on 16 vCPUs, summing to 2.0 min.", "r²SCAN relaxation (10 atoms, 98 k-points, spin-polarised, 5 steps): 35 s on 4 vCPUs (AMD EPYC).", "r²SCAN single point, 20 runs (10 atoms): from 14 s (288 k-points, light settings) to 73 s (484 k-points, spin-polarised) on 4 vCPUs (AMD EPYC), summing to 11 min.", "r²SCAN single point, 11 runs (20 atoms, spin-polarised): from 20 s (144 k-points, light settings) to 56 s (264 k-points) on 16 vCPUs (AMD EPYC), summing to 6.0 min.", "r²SCAN single point with band energies (10 atoms, 484 k-points, bands at 141 k-points, spin-polarised): 21 s on 16 vCPUs (AMD EPYC).", "Together these used 6.8 vCPU-hours."]}}